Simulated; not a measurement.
{"formula": "K2CeUS4", "space_group": "P2/m", "property": "Bader charges", "method": {"name": "r²SCAN+rVV10, with Bader's analysis of the density", "program": "our DFT code", "known_error": "In our tests on over 100 crystals, our DFT code's and VASP's mean charges of an element differed by 0.01 e in the median, and by about 0.3 e at most, in perchlorates, where our DFT code's match a calculation with all the electrons."}, "notes": ["A Bader charge is not an oxidation state: in a salt it's usually smaller, and in an alloy it also counts how the atoms share the space.", "Our own script averages the atoms' charges, and gives any maximum of the density on a bond between two like atoms of a non-metal or metalloid to those atoms.", "Electrons between the atoms, as in an electride, count as an atom's unless the density has a maximum there.", "The values leave out spin–orbit coupling.", "The remaining notes are on the crystal's structure and ground state.", "r²SCAN leaves the 4f electron of trivalent Ce at the Fermi level, which can make an insulator a metal. A partly filled 4f shell has several states in r²SCAN, and a calculation can end in one that is up to 0.1 eV per atom above the lowest.", "A partly filled 5f shell has several states in r²SCAN, and a calculation can end in one that is up to 0.1 eV per atom above the lowest, with another gap and another ranking of the magnetic orders.", "The ground state's moments on uranium are the spins alone, without the orbital moments that spin–orbit coupling brings. The real moments on uranium, and their order, may be quite different, or they may vanish.", "r²SCAN puts the filled 5f levels of uranium too high and the empty ones too low, which can close a gap, and then makes its magnetic order unreliable.", "r²SCAN+rVV10 can give a metal moments that are too large, or that the real one lacks, and can choose the wrong order."], "caution": "The crystal's structure or ground state is in some doubt; see the notes after the results.", "values": {"mean_charges_e": {"K": 0.8, "Ce": 1.84, "U": 1.95, "S": -1.35}, "mean_basin_volumes_Å3": {"K": 21.1, "Ce": 20.7, "U": 21.7, "S": 33.8}}, "structure": {"cell": {"a": 7.239, "b": 4.174, "c": 7.665, "beta": 108.29}, "sites": [["K", "1a", 0, 0, 0], ["K", "1e", 0.5, 0.5, 0], ["Ce", "1f", 0, 0.5, 0.5], ["U", "1g", 0.5, 0, 0.5], ["S", "2m", 0.2414, 0, 0.7106], ["S", "2n", 0.2675, 0.5, 0.2908]], "relaxed_in": "r²SCAN+rVV10", "starting_structure": "a calculated one from the Alexandria database"}, "ground_state": {"method": "r²SCAN+rVV10", "program": "our DFT code", "energy_above_hull_meV_per_atom": 0, "magnetic_order": "ferromagnetic", "kind_of_order_is_decided_in_this_method": false}, "notes_on_the_results": {"notes": ["The remaining notes are on the crystal's structure and ground state.", "The magnetic order is undecided, since an order that lay near or below parallel spins in rougher runs has no final run on this structure.", "The ground state's bands, in r²SCAN+rVV10, touch or overlap only slightly, and that functional can close a real gap.", "Spin–orbit coupling takes the ground state's density of states at the Fermi level from 0.03 to 0.08 per eV per atom."]}, "run_times": {"this_property": ["Our DFT code, r²SCAN+rVV10 single point with Bader charges (16 atoms, 210 k-points, spin-polarised): 18 min on 32 vCPUs (Intel Xeon)."]}}